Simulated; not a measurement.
{"formula": "Au2P2S6", "space_group": "C2/m", "property": "relaxed structure and formation energy", "method": {"name": "r²SCAN+rVV10", "program": "dft", "known_error": "On layered crystals in our tests, it missed measured formation enthalpies by 0.08 eV per atom and volumes by 1.9% on average. Its competing phases and elements may have used any of our builds. Put on one zero, their energies agreed within 0.13 meV per atom in nine of ten, but about one magnetic run in fifty ended in another state."}, "notes": ["A learned potential took the relaxation's first steps, and DFT finished it. No distortion of lower symmetry was looked for, except any that an order of spins or orbitals brings, so the crystal may be unstable against one.", "The values with spin–orbit coupling rest on a further run, with no atom moved. All the others leave it out.", "The hull is built from a list of measured and predicted phases of these elements, in the same method. Most of those were relaxed by a learned potential and then loosely by DFT, which in a few left the potential's cell as it was.", "In our tests the cohesive energies of 22 transition metals missed by 0.4 eV per atom on average, and a compound carries its elements' errors in proportion.", "A label such as S1 counts that element's sites, in the structure's order.", "The formation energy is relative to fcc Au, black P (measured enthalpies usually start from red P or else from white P, which lies higher) and orthorhombic S₈."], "caution": "Some of these results are doubtful; see the notes after them.", "values": {"formation_energy_eV_per_atom": -0.136, "energy_above_hull_meV_per_atom": 38, "cohesive_energy_eV_per_atom": 3.45, "band_gap_eV": 0.0, "states_at_fermi_level_per_eV_per_atom": 0.13, "unenhanced_sommerfeld_coefficient_mJ_per_K2_per_mol_of_atoms": 0.3, "density_g_per_cm3": 4.97, "volume_Å3_per_atom": 21.66, "magnetic_order": "none", "formation_energy_with_spin_orbit_eV_per_atom": -0.134, "band_gap_with_spin_orbit_eV": 0.0, "states_at_fermi_level_with_spin_orbit_per_eV_per_atom": 0.13, "dimensions_of_bonding": 2, "is_polar": false, "nearest_neighbours_Å": {"P–S": 1.99, "Au–S": 2.48}, "neighbours": {"Au": "6 S (2 at 2.48, 2 at 2.50 and 2 at 3.22 Å) [AuS₄ square, angles 83 to 100°]", "P": "3 S (2 at 1.99 and 1 at 2.09 Å) and 1 P at 2.26 Å", "S1": "1 P at 2.09 Å and 2 Au at 2.50 Å", "S2": "1 P at 1.99 Å and 2 Au at 2.48 and 3.22 Å"}, "shortest_distances_of_other_pairs_Å": {"Au–P": 3.45, "Au–Au": 3.5}, "lowest_mixture_of_other_formulas": [{"formula": "AuPS4", "space_group": "P-1", "share_of_atoms": 0.667, "formation_energy_eV_per_atom": -0.18, "structure_is_from": "the Materials Project"}, {"formula": "P4S7", "space_group": "P2_1/c", "share_of_atoms": 0.244, "formation_energy_eV_per_atom": -0.223, "structure_is_from": "the Materials Project"}, {"formula": "Au", "share_of_atoms": 0.089}], "energy_above_that_mixture_meV_per_atom": 38}, "structure": {"cell": {"a": 6.427, "b": 10.285, "c": 7.199, "beta": 114.42}, "sites": [["Au", "4g", 0, 0.1827, 0], ["P", "4i", 0.4599, 0, 0.8314], ["S", "4i", 0.2375, 0, 0.2117], ["S", "8j", 0.2155, 0.3366, 0.2775]], "relaxed_in": "r²SCAN+rVV10", "before_relaxation": {"source": "a calculated one from the Open Quantum Materials Database", "space_group": "C2/m", "cell": {"a": 6.562, "b": 10.378, "c": 7.259, "beta": 111.48}, "sites": [["Au", "4g", 0, 0.1835, 0], ["P", "4i", 0.4737, 0, 0.8357], ["S", "4i", 0.2236, 0, 0.2021], ["S", "8j", 0.1915, 0.3373, 0.2729]]}}, "notes_on_the_results": {"notes": ["The states at the Fermi level are averaged over about 0.1 eV. Its bands overlap so little that this average may be what gives it most of them, so they and the Sommerfeld coefficient are only rough.", "Through its 6 S, Au shares edges with 3 Au, and corners with 6 P. Through its 3 S, P shares corners with 6 Au.", "The strongest bonds, judged by their lengths, form layers, and the shortest contact between those is S–S at 3.53 Å.", "Another structure of this formula, one built by analogy with a form of CuPS₃, in space group P4_2/mnm, lies 62 meV per atom above the crystal.", "No lower state came from starting with parallel or opposed spins.", "Any gap is under 0.05 eV, as the valence and conduction bands touch or nearly do.", "With spin–orbit coupling it has no gap, as the valence and conduction bands touch. Without it there is none, as they overlap by at least 0.02 eV.", "Its bands, in r²SCAN+rVV10, touch or overlap only slightly, and that functional can close a real gap."]}, "run_times": {"relaxation_and_ground_state": ["The learned potential PET-MAD, first guess at the structure, which DFT may not use (10 atoms): 14 s on 4 vCPUs (AMD EPYC).", "r²SCAN+rVV10 single point (10 atoms, 45 k-points, spin-polarised): 13 s on 4 vCPUs (AMD EPYC).", "r²SCAN+rVV10 single point, 11 runs (light settings): from 5 s (10 atoms, 180 k-points) to 23 s (20 atoms, 96 k-points, spin-polarised) on 16 vCPUs (AMD EPYC), summing to 2.1 min.", "r²SCAN+rVV10 relaxation, 3 runs (10 atoms): from 13 s (100 k-points, 10 steps) to 14 s (448 k-points, 2 steps) on 16 vCPUs (AMD EPYC), summing to 40 s.", "r²SCAN+rVV10 single point with band energies, 2 runs (10 atoms, 192 k-points): 7 s (bands at 34 k-points) and 12 s (bands at 338 k-points) on 16 vCPUs (AMD EPYC).", "r²SCAN+rVV10 single point with density of states (10 atoms, 100 k-points, 800-point k-mesh for the density of states): 12 s on 16 vCPUs (AMD EPYC).", "r²SCAN+rVV10+SOC single point with density of states (10 atoms, 100 k-points, 800-point k-mesh for the density of states): 85 s on 16 vCPUs (AMD EPYC).", "r²SCAN+rVV10+SOC single point with band energies (10 atoms, 100 k-points, bands at 13 k-points): 11 s on 16 vCPUs (AMD EPYC).", "Together these used 81 vCPU-minutes."]}}